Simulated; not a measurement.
{"formula": "Ba2SrSb2", "space_group": "P2_1/c", "property": "orbital make-up of the electronic states", "method": {"name": "r²SCAN+rVV10, with Löwdin's projections of the states", "program": "our DFT code", "known_error": "In our tests on 61 crystals, our DFT code and VASP agreed within 0.05 eV on a centre and 1 point on a share nine times in ten, but another choice of orbitals often changes a share by 10 to 60% of itself, and typically moves a centre by 0.1 eV, or by 0.3 for an early metal's d and 0.7 for a metal's p."}, "notes": ["Our DFT code projects the states on free atoms' orbitals, made orthogonal by Löwdin's method, and our own script averages over energy, so counts and shares are approximate.", "A shell's centre is the mean energy of the middle 80% of its filled states, over all its element's atoms, and its marks are the means around their 10% and 90% points. Its count includes its share of the bonds, so a formally empty shell has one too.", "Energies are from the valence-band top, and states are counted down to −17 eV. A shell may have gaps between its marks, so its centre is a mean and needn't be a level. Weight in a distant band can pull a mark far out, and the centre too.", "The shares of the highest filled and the lowest empty state are means over any states that are degenerate with them. Those within 0.3 eV can differ, since a flatter band nearby can outweigh that state.", "The rest of the states lies in shells that aren't named, such as most elements' outer s, or in no orbital, as between the atoms. Most metals' empty p shells aren't projected on, so their neighbours' counts and shares take in part of that weight.", "The empty d shells of Ba and Sr are projected on for the shares, and not for the counts.", "The d shells of Ba and Sr are wide enough to take in part of the neighbours' states, so their weight in the filled states can be too high.", "These states are calculated without spin–orbit coupling, which would split Ba 5p and Sb 5p.", "The remaining notes are on the crystal's structure and ground state.", "The gap in r²SCAN+rVV10 is typically 20 to 30% too narrow, by our tests."], "structure": {"cell": {"a": 11.081, "b": 8.969, "c": 8.807, "beta": 94.94}, "sites": [["Ba", "4e", 0.0759, 0.2302, 0.0233], ["Ba", "4e", 0.313, 0.6992, 0.976], ["Sr", "4e", 0.3785, 0.1093, 0.8341], ["Sb", "4e", 0.1241, 0.5616, 0.2409], ["Sb", "4e", 0.3712, 0.0634, 0.2027]], "relaxed_in": "r²SCAN+rVV10", "starting_structure": "a calculated one from the Alexandria database"}, "values": {"filled_shells": {"Ba 5p": {"electrons_per_atom": 6.0, "centre_eV": -13.4, "lower_mark_eV": -13.6, "upper_mark_eV": -13.2}, "Sb 5s": {"electrons_per_atom": 1.8, "centre_eV": -7.59, "lower_mark_eV": -7.8, "upper_mark_eV": -7.4}, "Sb 5p": {"electrons_per_atom": 5.0, "centre_eV": -0.74, "lower_mark_eV": -1.5, "upper_mark_eV": -0.2}}, "shares_within_0.3_eV_of_the_valence_band_top_percent": {"Sb 5p": 74, "Ba 5d": 13, "Sr 4d": 8, "the rest": 4}, "shares_within_0.3_eV_of_the_conduction_band_bottom_percent": {"Ba 5d": 74, "Sr 4d": 16, "Sb 5p": 3, "Sb 5s": 1, "the rest": 6}, "shares_of_the_highest_filled_state_percent": {"Sb 5p": 83, "Ba 5d": 9, "Sr 4d": 3, "the rest": 5}, "shares_of_the_lowest_empty_state_percent": {"Ba 5d": 75, "Sr 4d": 16, "Sb 5p": 2, "the rest": 6}}, "ground_state": {"method": "r²SCAN+rVV10", "program": "our DFT code", "energy_above_hull_meV_per_atom": 50, "magnetic_order": "none"}, "notes_on_the_results": {"notes": ["The highest energy at which Ba 5p holds most of the states is −13.13 eV, and the next band begins 5.05 eV above that."]}, "run_times": {"this_property": ["Our DFT code, r²SCAN+rVV10 single point with density of states, 2 runs (20 atoms, 3×3×3 k-mesh, 245-point k-mesh for the density of states): 90 s to 1.9 min each on 16 vCPUs (AMD EPYC).", "Of these, the runs added for the analysis of the shells (methods run: r²SCAN+rVV10) used 24 vCPU-minutes.", "Of these, the runs added for the analysis of the band edges (methods run: r²SCAN+rVV10) used 31 vCPU-minutes.", "A calculation may also rest on runs that weren't added for it."]}}